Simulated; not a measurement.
{"material": "GaAs/Zn₀.₂₅Mg₀.₇₅S on GaAs(110)", "family": "junctions between semiconductors of different families", "design": {"substrate": "GaAs", "face": "110", "first": "GaAs", "second": "Zn0.25Mg0.75S"}, "junction": "GaAs/Zn₀.₂₅Mg₀.₇₅S on GaAs(110)", "substrate": "GaAs", "face": "110", "method": "VASP. Each layer is strained to the substrate's lattice and relaxed in r²SCAN+rVV10. Its band edges are HSE06's, plus the shift that spin–orbit coupling gives the valence edge in r²SCAN. A superlattice of the two, relaxed in r²SCAN, lines them up. An alloy's conduction edge is the centre of its lowest unfolded valley. Its valence edge comes from the centre of its cell's three top levels, split again by the standard three-band formula, with its parents' calculated splitting under this strain and the cell's own strength of spin–orbit coupling.", "check_against_measurements": {"summary": "Against 14 measured junctions between families, the barrier for holes missed by 0.38 eV on average and by up to 0.75. Ten have germanium or its tin alloy as one side, six of them from one laboratory, and all ten steps came out too large in size. Only two join a III–V to a II–VI, and both came out about 0.2 eV too small. The other two, with silicon and copper chloride, came out 0.6 eV too small, and silicon-rich layers were left out of these rules after that was seen. Ten were measured on (001), where the offset depends on the interface's make-up, and all were calculated on (110). Barriers for electrons missed by 0.34 on average, their changes were no better than predicting none, and the gaps weren't scored.", "properties": {"barrier for holes": {"bar": "missed, with values 0.38 eV off on average against a bar of 0.34, though its error in a change is 0.17 where predicting no change has 0.49", "least_change_taken_as_resolved": "0.65 eV"}}, "failed": {"barrier for electrons": "an error in a change of 0.34 eV, against a bar of 0.17 and 0.33 for predicting no change"}}, "limits": "The atoms are at rest and the interfaces abrupt. Each layer is taken as coherent and uniform, whether or not it could be grown so. This method's gaps are mostly too small, by up to about 0.3 eV in cubic III–V compounds, 0.5 in cubic II–VI ones and 0.9 in ZnO, so it can close a narrow gap that is really open. Real interfaces between families mix and dope each other, which is left out. Against the centre of the top levels in cells of 256 atoms, in r²SCAN without spin–orbit coupling, an alloy's valence edge was mostly within 0.04 eV, but up to 0.12 too low in alloys of very unlike anions, whose highest, partly localised level lay up to 0.18 above it. The small cell also mixes the valleys, so the conduction edge can lie 0.3 eV above the cell's lowest level, and is then uncertain by about 0.1.", "definition": "A barrier is the step in energy that a carrier meets in passing from the first layer into the second, as the mean of the superlattice's two interfaces. For electrons it is the second layer's conduction edge less the first's, and for holes the first layer's valence edge less the second's.", "barriers_eV": {"HSE06": {"electrons": 0.299, "holes": 2.273}, "HSE06 with spin–orbit coupling": {"electrons": 0.299, "holes": 2.375}}, "alignment_as_calculated": "of type I, with both carriers in the first layer, though its smaller barrier is near enough to zero for the method's error to change the type", "first_layer": {"material": "GaAs", "cell": "four atoms", "unstrained_a_by_Vegards_law_A": 5.651, "mean_strain_in_plane_percent": 0.0, "strain_along_growth_axis_percent": -0.0, "mean_tensile_stress_in_plane_GPa": -0.0, "mean_bond_lengths_A": {"Ga–As": 2.447}, "band_gap_eV": {"HSE06": 1.412, "HSE06 with spin–orbit coupling": 1.304}, "HSE06_valleys_above_conduction_edge_eV": {"Γ": [-0.0], "L": [0.35, 0.35, 0.35, 0.35], "Δ": [0.62, 0.62, 0.62], "X": [0.65, 0.65, 0.65]}, "r2SCAN_splitting_of_top_two_valence_bands_eV": 0.0, "structure_before_relaxing": {"cell_A": [[3.996, 0.0, 0.0], [0.0, 5.651, 0.0], [0.0, 0.0, 3.996]], "symbols": ["Ga", "As", "Ga", "As"], "positions_A": [[0.0, 0.0, 0.999], [0.0, 1.413, 2.997], [1.998, 2.826, 2.997], [1.998, 4.238, 0.999]]}, "structure_after_relaxing": {"cell_A": [[3.996, 0.0, 0.0], [0.0, 5.651, 0.0], [0.0, 0.0, 3.996]], "symbols": ["Ga", "As", "Ga", "As"], "positions_A": [[0.0, 0.0, 0.999], [0.0, 1.413, 2.997], [1.998, 2.826, 2.997], [1.998, 4.238, 0.999]]}}, "second_layer": {"material": "Zn0.25Mg0.75S", "cell": "one special quasirandom structure of 32 atoms", "unstrained_a_by_Vegards_law_A": 5.578, "mean_strain_in_plane_percent": 1.31, "strain_along_growth_axis_percent": -0.97, "mean_tensile_stress_in_plane_GPa": 1.5, "mean_bond_lengths_A": {"Mg–S": 2.45, "Zn–S": 2.368}, "band_gap_eV": {"HSE06": 3.984, "HSE06 with spin–orbit coupling": 3.978}, "HSE06_valleys_above_conduction_edge_eV": {"Γ": [0.0], "X": [0.61, 0.62, 0.61], "Δ": [0.8, 0.81, 0.8], "L": [1.57, 1.54, 1.69, 1.67]}, "splitting_of_top_two_valence_bands_from_its_parents_under_this_strain_eV": 0.102, "small_cells_own_highest_level_above_the_valence_edge_eV": -0.005, "structure_before_relaxing": {"cell_A": [[7.992, 0.0, 0.0], [0.0, 11.302, 0.0], [0.0, 0.0, 7.827]], "symbols": ["Zn", "S", "Zn", "S", "Mg", "S", "Mg", "S", "Mg", "S", "Zn", "S", "Mg", "S", "Mg", "S", "Mg", "S", "Zn", "S", "Mg", "S", "Mg", "S", "Mg", "S", "Mg", "S", "Mg", "S", "Mg", "S"], "positions_A": [[0.0, 0.0, 0.978], [0.0, 1.413, 2.935], [1.998, 2.826, 2.935], [1.998, 4.238, 0.978], [0.0, 0.0, 4.892], [0.0, 1.413, 6.849], [1.998, 2.826, 6.849], [1.998, 4.238, 4.892], [0.0, 5.651, 0.978], [0.0, 7.064, 2.935], [1.998, 8.476, 2.935], [1.998, 9.889, 0.978], [0.0, 5.651, 4.892], [0.0, 7.064, 6.849], [1.998, 8.476, 6.849], [1.998, 9.889, 4.892], [3.996, 0.0, 0.978], [3.996, 1.413, 2.935], [5.994, 2.826, 2.935], [5.994, 4.238, 0.978], [3.996, 0.0, 4.892], [3.996, 1.413, 6.849], [5.994, 2.826, 6.849], [5.994, 4.238, 4.892], [3.996, 5.651, 0.978], [3.996, 7.064, 2.935], [5.994, 8.476, 2.935], [5.994, 9.889, 0.978], [3.996, 5.651, 4.892], [3.996, 7.064, 6.849], [5.994, 8.476, 6.849], [5.994, 9.889, 4.892]]}, "structure_after_relaxing": {"cell_A": [[7.992, 0.0, 0.0], [0.0, 11.302, 0.0], [0.0, 0.0, 7.812]], "symbols": ["Zn", "S", "Zn", "S", "Mg", "S", "Mg", "S", "Mg", "S", "Zn", "S", "Mg", "S", "Mg", "S", "Mg", "S", "Zn", "S", "Mg", "S", "Mg", "S", "Mg", "S", "Mg", "S", "Mg", "S", "Mg", "S"], "positions_A": [[0.021, 0.009, 1.005], [0.002, 1.472, 2.874], [1.98, 2.812, 2.923], [1.995, 4.202, 1.034], [0.01, -0.014, 4.839], [0.016, 1.35, 6.88], [1.994, 2.791, 6.854], [1.989, 4.183, 4.837], [0.003, 5.622, 1.015], [0.044, 7.132, 2.931], [1.976, 8.492, 2.915], [1.947, 9.918, 1.033], [0.002, 5.62, 4.847], [-0.006, 7.037, 6.838], [1.989, 8.46, 6.842], [2.005, 9.865, 4.826], [3.993, 0.023, 1.015], [3.992, 1.535, 2.933], [6.008, 2.803, 2.917], [5.996, 4.205, 1.033], [3.987, 0.019, 4.849], [3.992, 1.41, 6.838], [6.01, 2.778, 6.846], [6.001, 4.188, 4.827], [3.992, 5.621, 1.016], [3.934, 7.146, 2.924], [5.994, 8.503, 2.913], [6.053, 9.977, 0.978], [3.991, 5.62, 4.846], [4.002, 7.049, 6.843], [6.003, 8.478, 6.842], [5.985, 9.921, 4.879]]}}, "superlattice_before_relaxing": {"cell_A": [[7.992, 0.0, 0.0], [0.0, 11.302, 0.0], [0.0, 0.0, 31.607]], "symbols": ["Ga", "As", "Ga", "As", "Ga", "As", "Ga", "As", "Ga", "As", "Ga", "As", "Ga", "As", "Ga", "As", "Ga", "As", "Ga", "As", "Ga", "As", "Ga", "As", "Ga", "As", "Ga", "As", "Ga", "As", "Ga", "As", "Ga", "As", "Ga", "As", "Ga", "As", "Ga", "As", "Ga", "As", "Ga", "As", "Ga", "As", "Ga", "As", "Ga", "As", "Ga", "As", "Ga", "As", "Ga", "As", "Ga", "As", "Ga", "As", "Ga", "As", "Ga", "As", "Zn", "S", "Zn", "S", "Mg", "S", "Mg", "S", "Mg", "S", "Zn", "S", "Mg", "S", "Mg", "S", "Mg", "S", "Zn", "S", "Mg", "S", "Mg", "S", "Mg", "S", "Mg", "S", "Mg", "S", "Mg", "S", "Zn", "S", "Zn", "S", "Mg", "S", "Mg", "S", "Mg", "S", "Zn", "S", "Mg", "S", "Mg", "S", "Mg", "S", "Zn", "S", "Mg", "S", "Mg", "S", "Mg", "S", "Mg", "S", "Mg", "S", "Mg", "S"], "positions_A": [[0.0, 0.0, 0.999], [0.0, 1.413, 2.997], [1.998, 2.826, 2.997], [1.998, 4.238, 0.999], [0.0, 0.0, 4.995], [0.0, 1.413, 6.993], [1.998, 2.826, 6.993], [1.998, 4.238, 4.995], [0.0, 0.0, 8.991], [0.0, 1.413, 10.989], [1.998, 2.826, 10.989], [1.998, 4.238, 8.991], [0.0, 0.0, 12.987], [0.0, 1.413, 14.984], [1.998, 2.826, 14.984], [1.998, 4.238, 12.987], [0.0, 5.651, 0.999], [0.0, 7.064, 2.997], [1.998, 8.476, 2.997], [1.998, 9.889, 0.999], [0.0, 5.651, 4.995], [0.0, 7.064, 6.993], [1.998, 8.476, 6.993], [1.998, 9.889, 4.995], [0.0, 5.651, 8.991], [0.0, 7.064, 10.989], [1.998, 8.476, 10.989], [1.998, 9.889, 8.991], [0.0, 5.651, 12.987], [0.0, 7.064, 14.984], [1.998, 8.476, 14.984], [1.998, 9.889, 12.987], [3.996, 0.0, 0.999], [3.996, 1.413, 2.997], [5.994, 2.826, 2.997], [5.994, 4.238, 0.999], [3.996, 0.0, 4.995], [3.996, 1.413, 6.993], [5.994, 2.826, 6.993], [5.994, 4.238, 4.995], [3.996, 0.0, 8.991], [3.996, 1.413, 10.989], [5.994, 2.826, 10.989], [5.994, 4.238, 8.991], [3.996, 0.0, 12.987], [3.996, 1.413, 14.984], [5.994, 2.826, 14.984], [5.994, 4.238, 12.987], [3.996, 5.651, 0.999], [3.996, 7.064, 2.997], [5.994, 8.476, 2.997], [5.994, 9.889, 0.999], [3.996, 5.651, 4.995], [3.996, 7.064, 6.993], [5.994, 8.476, 6.993], [5.994, 9.889, 4.995], [3.996, 5.651, 8.991], [3.996, 7.064, 10.989], [5.994, 8.476, 10.989], [5.994, 9.889, 8.991], [3.996, 5.651, 12.987], [3.996, 7.064, 14.984], [5.994, 8.476, 14.984], [5.994, 9.889, 12.987], [0.021, 0.009, 16.988], [0.002, 1.472, 18.858], [1.98, 2.812, 18.906], [1.995, 4.202, 17.018], [0.01, 11.288, 20.823], [0.016, 1.35, 22.864], [1.994, 2.791, 22.837], [1.989, 4.183, 20.82], [0.003, 5.622, 16.998], [0.044, 7.132, 18.914], [1.976, 8.492, 18.899], [1.947, 9.918, 17.016], [0.002, 5.62, 20.83], [7.986, 7.037, 22.822], [1.989, 8.46, 22.825], [2.005, 9.865, 20.81], [3.993, 0.023, 16.998], [3.992, 1.535, 18.916], [6.008, 2.803, 18.9], [5.996, 4.205, 17.016], [3.987, 0.019, 20.832], [3.992, 1.41, 22.822], [6.01, 2.778, 22.83], [6.001, 4.188, 20.81], [3.992, 5.621, 16.999], [3.934, 7.146, 18.907], [5.994, 8.503, 18.897], [6.053, 9.977, 16.961], [3.991, 5.62, 20.829], [4.002, 7.049, 22.827], [6.003, 8.478, 22.826], [5.985, 9.921, 20.862], [0.021, 0.009, 24.8], [0.002, 1.472, 26.67], [1.98, 2.812, 26.718], [1.995, 4.202, 24.83], [0.01, 11.288, 28.635], [0.016, 1.35, 30.676], [1.994, 2.791, 30.649], [1.989, 4.183, 28.632], [0.003, 5.622, 24.81], [0.044, 7.132, 26.726], [1.976, 8.492, 26.711], [1.947, 9.918, 24.828], [0.002, 5.62, 28.642], [7.986, 7.037, 30.634], [1.989, 8.46, 30.637], [2.005, 9.865, 28.622], [3.993, 0.023, 24.81], [3.992, 1.535, 26.728], [6.008, 2.803, 26.712], [5.996, 4.205, 24.828], [3.987, 0.019, 28.644], [3.992, 1.41, 30.634], [6.01, 2.778, 30.642], [6.001, 4.188, 28.622], [3.992, 5.621, 24.811], [3.934, 7.146, 26.719], [5.994, 8.503, 26.709], [6.053, 9.977, 24.773], [3.991, 5.62, 28.641], [4.002, 7.049, 30.639], [6.003, 8.478, 30.638], [5.985, 9.921, 28.674]]}, "superlattice_after_relaxing": {"cell_A": [[7.992, 0.0, 0.0], [0.0, 11.302, 0.0], [0.0, 0.0, 31.607]], "symbols": ["Ga", "As", "Ga", "As", "Ga", "As", "Ga", "As", "Ga", "As", "Ga", "As", "Ga", "As", "Ga", "As", "Ga", "As", "Ga", "As", "Ga", "As", "Ga", "As", "Ga", "As", "Ga", "As", "Ga", "As", "Ga", "As", "Ga", "As", "Ga", "As", "Ga", "As", "Ga", "As", "Ga", "As", "Ga", "As", "Ga", "As", "Ga", "As", "Ga", "As", "Ga", "As", "Ga", "As", "Ga", "As", "Ga", "As", "Ga", "As", "Ga", "As", "Ga", "As", "Zn", "S", "Zn", "S", "Mg", "S", "Mg", "S", "Mg", "S", "Zn", "S", "Mg", "S", "Mg", "S", "Mg", "S", "Zn", "S", "Mg", "S", "Mg", "S", "Mg", "S", "Mg", "S", "Mg", "S", "Mg", "S", "Zn", "S", "Zn", "S", "Mg", "S", "Mg", "S", "Mg", "S", "Zn", "S", "Mg", "S", "Mg", "S", "Mg", "S", "Zn", "S", "Mg", "S", "Mg", "S", "Mg", "S", "Mg", "S", "Mg", "S", "Mg", "S"], "positions_A": [[0.001, 0.046, 1.081], [0.001, 1.571, 2.995], [1.998, 2.992, 3.015], [1.997, 4.331, 0.987], [0.001, 0.151, 4.997], [0.001, 1.563, 7.001], [1.998, 2.976, 7.019], [1.998, 4.388, 5.022], [0.001, 0.152, 9.003], [0.002, 1.568, 11.001], [2.0, 2.983, 11.023], [1.998, 4.389, 9.018], [0.002, 0.152, 12.992], [0.006, 1.467, 15.038], [2.0, 2.858, 14.936], [1.995, 4.399, 13.032], [-0.001, 5.703, 1.089], [-0.0, 7.224, 3.0], [1.998, 8.642, 3.012], [1.999, 9.972, 0.977], [0.0, 5.801, 4.997], [0.0, 7.215, 6.997], [1.998, 8.629, 7.018], [1.999, 10.038, 5.019], [0.001, 5.801, 8.993], [0.0, 7.21, 10.989], [2.0, 8.621, 11.022], [1.999, 10.038, 9.021], [-0.001, 5.821, 12.997], [-0.004, 7.155, 15.024], [1.986, 8.543, 14.954], [2.001, 10.044, 13.021], [3.995, 0.046, 1.094], [3.995, 1.573, 2.999], [5.995, 2.99, 3.011], [5.995, 4.326, 0.979], [3.996, 0.152, 4.997], [3.996, 1.564, 6.997], [5.995, 2.976, 7.019], [5.994, 4.386, 5.02], [3.996, 0.152, 8.993], [3.996, 1.567, 10.985], [5.993, 2.981, 11.026], [5.995, 4.388, 9.019], [3.996, 0.164, 12.979], [3.994, 1.492, 15.005], [5.996, 2.858, 14.952], [5.999, 4.393, 13.039], [3.997, 5.701, 1.083], [3.997, 7.224, 2.997], [5.994, 8.643, 3.024], [5.993, 9.975, 0.996], [3.996, 5.802, 4.997], [3.997, 7.215, 7.0], [5.994, 8.629, 7.018], [5.994, 10.041, 5.025], [3.996, 5.8, 8.998], [3.997, 7.203, 11.001], [5.993, 8.622, 11.01], [5.994, 10.041, 9.015], [3.998, 5.824, 13.022], [4.001, 7.179, 15.047], [6.007, 8.556, 14.928], [5.993, 10.048, 12.999], [0.02, -0.048, 16.945], [0.0, 1.334, 18.887], [1.984, 2.647, 18.89], [1.999, 4.061, 16.995], [0.007, 11.153, 20.833], [0.007, 1.221, 22.854], [1.989, 2.643, 22.803], [1.993, 4.043, 20.793], [0.014, 5.506, 17.009], [0.052, 6.984, 18.941], [1.975, 8.347, 18.881], [1.93, 9.8, 17.002], [0.012, 5.478, 20.848], [7.988, 6.909, 22.822], [1.985, 8.335, 22.804], [1.998, 9.733, 20.787], [3.986, -0.111, 17.008], [3.996, 1.382, 18.939], [6.008, 2.652, 18.893], [5.994, 4.081, 17.008], [3.986, -0.136, 20.844], [3.992, 1.27, 22.819], [6.005, 2.646, 22.803], [5.998, 4.064, 20.79], [3.982, 5.512, 17.02], [3.937, 7.012, 18.939], [6.007, 8.345, 18.861], [6.064, 9.858, 16.929], [3.982, 5.486, 20.845], [3.999, 6.93, 22.825], [6.006, 8.35, 22.802], [5.99, 9.776, 20.824], [0.014, -0.125, 24.783], [-0.0, 1.335, 26.65], [1.985, 2.666, 26.665], [1.997, 4.064, 24.783], [0.006, 11.156, 28.618], [0.001, 1.273, 30.634], [1.996, 2.696, 30.6], [1.992, 4.039, 28.565], [0.012, 5.488, 24.802], [0.05, 6.985, 26.73], [1.976, 8.356, 26.671], [1.944, 9.785, 24.795], [0.013, 5.465, 28.646], [7.991, 6.916, 30.637], [1.999, 8.345, 30.575], [1.997, 9.738, 28.565], [3.989, -0.123, 24.804], [3.996, 1.382, 26.73], [6.006, 2.672, 26.66], [5.993, 4.084, 24.785], [3.985, -0.137, 28.655], [3.994, 1.28, 30.659], [5.994, 2.7, 30.58], [5.997, 4.067, 28.551], [3.983, 5.493, 24.796], [3.937, 7.008, 26.714], [6.003, 8.354, 26.678], [6.05, 9.835, 24.751], [3.98, 5.465, 28.624], [3.996, 6.908, 30.626], [5.991, 8.348, 30.604], [5.989, 9.782, 28.632]]}, "run_times": ["r²SCAN+rVV10 relaxation of a strained layer in VASP, 2 runs (4 to 32 atoms): 31 to 2,627 s each on 16 vCPUs (AMD EPYC, Intel Xeon).", "r²SCAN and HSE06 levels of a strained layer in VASP, 2 runs (4 to 32 atoms): 118 to 999 s each on 16 vCPUs (AMD EPYC, Intel Xeon).", "r²SCAN levels of a strained layer, without and with spin–orbit coupling, in VASP, 2 runs (4 to 32 atoms): 30 to 454 s each on 16 vCPUs (AMD EPYC, Intel Xeon).", "r²SCAN relaxation of the superlattice in VASP (128 atoms): 2,816 s on 60 vCPUs (AMD EPYC)."]}